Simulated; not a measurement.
{"formula": "LaRhF6", "space_group": "R-3", "property": "Bader charges", "method": {"name": "r²SCAN, with Bader's analysis of the density", "program": "our DFT code", "known_error": "In our tests on over 100 crystals, our DFT code's and VASP's mean charges of an element differed by 0.01 e in the median, and by about 0.3 e at most, in perchlorates, where our DFT code's match a calculation with all the electrons."}, "notes": ["A Bader charge is not an oxidation state: in a salt it's usually smaller, and in an alloy it also counts how the atoms share the space.", "Our own script averages the atoms' charges, and gives any maximum of the density on a bond between two like atoms of a non-metal or metalloid to those atoms.", "The remaining notes are on the crystal's structure and ground state.", "In our tests on compounds of Rh, Ir, Pd, Pt or Au with oxygen or a halogen, the gap in r²SCAN was typically 30 to 50% narrower than HSE06's, which may itself be too wide."], "structure": {"cell": {"a": 5.312, "c": 15.216}, "sites": [["La", "3a", 0, 0, 0], ["Rh", "3b", 0, 0, 0.5], ["F", "18f", 0.0406, 0.3617, 0.2439]], "relaxed_in": "r²SCAN", "starting_structure": "a calculated one, made by putting other elements into a structure from the Materials Project or the Crystallography Open Database and relaxing it with the learned potential PET-OMat"}, "values": {"mean_charges_e": {"La": 2.41, "Rh": 1.71, "F": -0.69}, "mean_basin_volumes_Å3": {"La": 19.4, "Rh": 11.9, "F": 15.4}}, "ground_state": {"method": "r²SCAN", "program": "our DFT code", "energy_above_hull_meV_per_atom": 91, "magnetic_order": "none"}, "run_times": {"this_property": ["Our DFT code, r²SCAN single point with Bader charges (8 atoms, 7×7×7 k-mesh): 10 s on 4 vCPUs (AMD EPYC)."]}}